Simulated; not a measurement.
{"formula": "BaBAsS4", "space_group": "Pnma", "property": "electric field gradients and quadrupole couplings", "method": {"name": "r²SCAN+rVV10", "program": "dft", "known_error": "In our tests on 74 crystals, 83 quadrupole couplings of various elements lay typically 10% from the measured ones, and within 25% four times in five, though small ones can be far off."}, "notes": ["The gradients are for atoms at rest. Vzz is the tensor's principal value of largest size. A coupling is the size of eQVzz/h, for the isotope's tabulated quadrupole moment Q (Stone, IAEA, INDC(NDS)-0833, 2021). A site's number counts its element's sites in the structure's order.", "The remaining notes are on the crystal's structure and ground state.", "The gap in r²SCAN+rVV10 is typically 20 to 30% too narrow, by our tests."], "caution": "Some of these results are doubtful; see the notes after them.", "structure": {"cell": {"a": 9.589, "b": 6.13, "c": 11.722}, "sites": [["Ba", "4c", 0.0233, 0.25, 0.1697], ["B", "4c", 0.3095, 0.25, 0.955], ["As", "4c", 0.1967, 0.25, 0.524], ["S", "4c", 0.3416, 0.25, 0.1034], ["S", "4c", 0.4139, 0.25, 0.5872], ["S", "8d", 0.214, 0.5002, 0.3731]], "relaxed_in": "r²SCAN+rVV10", "starting_structure": "a guess, made by putting other elements into another crystal's structure, and relaxing or resizing it with learned potentials"}, "values": {"sites": {"Ba": {"Vzz_1e21_V_per_m2": -0.86, "asymmetry": 0.21, "isotope": "137Ba", "quadrupole_coupling_size_MHz": 4.93, "highest_NQR_line_MHz": 2.48}, "B": {"Vzz_1e21_V_per_m2": 2.39, "asymmetry": 0.21, "isotope": "11B", "quadrupole_coupling_size_MHz": 2.35, "highest_NQR_line_MHz": 1.18}, "As": {"Vzz_1e21_V_per_m2": -19.1, "asymmetry": 0.34, "Vzz_axis": "at 37° to its shortest bond (to S)", "isotope": "75As", "quadrupole_coupling_size_MHz": 143, "highest_NQR_line_MHz": 73.1}, "S1": {"Vzz_1e21_V_per_m2": 7.49, "asymmetry": 0.8, "isotope": "33S", "quadrupole_coupling_size_MHz": 12.6, "highest_NQR_line_MHz": 6.91}, "S2": {"Vzz_1e21_V_per_m2": 17.3, "asymmetry": 0.1, "isotope": "33S", "quadrupole_coupling_size_MHz": 29.1, "highest_NQR_line_MHz": 14.6}, "S3": {"Vzz_1e21_V_per_m2": 11.2, "asymmetry": 0.9, "isotope": "33S", "quadrupole_coupling_size_MHz": 18.8, "highest_NQR_line_MHz": 10.6}}}, "ground_state": {"method": "r²SCAN+rVV10", "program": "dft", "energy_above_hull_meV_per_atom": 0, "magnetic_order": "none"}, "notes_on_the_results": {"notes": ["By Löwdin's projections, As's p orbital along the axis of Vzz holds 1.07 electrons, and the two across it 0.80 each on average. These counts move charge from anions to cations, so they compare only between sites with like neighbours, and to about 0.03 electron. In our tests such counts followed large changes of a gradient, but not always those of about 10%.", "Where the asymmetry is near 1, Vzz's sign and axis say little."]}, "run_times": {"this_property": ["r²SCAN+rVV10 single point with electric field gradients (28 atoms, 60 k-points): 18 s on 16 vCPUs (AMD EPYC).", "r²SCAN+rVV10 single point (28 atoms, 60 k-points): 22 s on 16 vCPUs (AMD EPYC).", "Together these used 11 vCPU-minutes."]}}